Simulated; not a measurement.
{"formula": "Li2MoO3(TeO3)", "space_group": "P2_1/c", "property": "relaxed structure and ground state", "method": {"name": "revPBE+D3", "program": "dft", "in_general": "The crystal is relaxed with density functional theory in a plane-wave PAW code, using revPBE+D3, with spin. That is revPBE, a GGA functional, with the D3(BJ) correction for dispersion forces. DFT starts from a learned potential's guess (PET-MAD or PET-OMat) where that lies near the starting structure, and from the starting structure too where the guess goes far. A few collinear magnetic orders are tried wherever a moment survives, and the relaxation keeps the starting symmetry unless such an order lowers it. All this is at 0 K, for perfectly ordered crystals, without zero-point energy, spin–orbit coupling or a Hubbard U."}, "values": {"volume_Å3_per_atom": 12.03, "density_g_per_cm3": 4.6, "formation_energy_eV_per_atom": -1.755, "band_gap_eV": 2.93, "least_direct_gap_eV": 3.03, "magnetic_order": "none"}, "structure": {"cell": {"a": 5.362, "b": 13.002, "c": 8.405, "beta": 124.82}, "sites": [["Li", "4e", 0.0359, 0.0709, 0.233], ["Li", "4e", 0.2622, 0.1504, 0.0189], ["Mo", "4e", 0.472, 0.089, 0.754], ["Te", "4e", 0.1883, 0.707, 0.9373], ["O", "4e", 0.148, 0.0537, 0.7524], ["O", "4e", 0.1883, 0.6921, 0.7034], ["O", "4e", 0.2217, 0.2508, 0.6935], ["O", "4e", 0.3053, 0.0231, 0.1597], ["O", "4e", 0.3227, 0.0937, 0.5062], ["O", "4e", 0.3381, 0.6534, 0.4632]], "relaxed_in": "revPBE+D3", "starting_structure": "a measured one from the Crystallography Open Database", "before_relaxation": {"space_group": "P2_1/c", "cell": {"a": 5.383, "b": 13.003, "c": 8.454, "beta": 124.62}, "sites": [["Li", "4e", 0.0323, 0.07, 0.2329], ["Li", "4e", 0.2581, 0.1476, 0.0164], ["Mo", "4e", 0.4702, 0.0897, 0.7528], ["Te", "4e", 0.1861, 0.7078, 0.9346], ["O", "4e", 0.1642, 0.0534, 0.7641], ["O", "4e", 0.1935, 0.6919, 0.7115], ["O", "4e", 0.2164, 0.2489, 0.6916], ["O", "4e", 0.3038, 0.0197, 0.1633], ["O", "4e", 0.3102, 0.0909, 0.5079], ["O", "4e", 0.3346, 0.6559, 0.4671]]}}, "measured": ["Measured at 293 K: a = 5.383 Å, b = 13.003 Å, c = 8.454 Å and β = 124.62° (Nguyen and Halasyamani, Inorganic Chemistry, 2012; COD 4330275). The relaxed volume is 1.2% smaller. In the measured cell, the relaxed fractional coordinates put every atom within 0.09 Å of its measured place."], "notes_on_the_results": {"notes": ["Relaxed Li₂MoO₃(TeO₃): space group P2_1/c, 40 atoms in the primitive cell, 12.03 Å³ per atom, 4.60 g/cm³", "Neighbours: Li1 has 5 O (4 at 1.92 to 2.03 and 1 at 2.62 Å) [1 more O at 2.97 Å]. Li2 has 5 O at 1.97 to 2.33 Å. Mo has 6 O (3 at 1.75 to 1.79 and 3 at 2.12 to 2.39 Å) [MoO₆ octahedron, uneven bonds, angles 75 to 105°]. Te has 3 O (1 at 1.90, 1 at 1.95 and 1 at 1.98 Å) [TeO₃ trigonal pyramid]. O1 has 1 Mo at 1.79 Å and 2 Li at 1.94 and 2.33 Å. O2 has 1 Te at 1.98 Å, 1 Li at 2.11 Å and 1 Mo at 2.12 Å. O3 has 1 Te at 1.90 Å, 2 Li at 2.05 and 2.62 Å and 1 Mo at 2.39 Å. O4 has 1 Mo at 1.76 Å and 2 Li at 1.97 Å. O5 has 1 Mo at 1.75 Å and 1 Li at 1.92 Å. O6 has 1 Te at 1.95 Å, 2 Li at 2.03 and 2.06 Å and 1 Mo at 2.15 Å. The shortest Li–Li distance is 2.88 Å and Li–Mo 3.12 Å.", "Formation energy: −1.755 eV per atom, from bcc Li (space group Im-3m), bcc Mo (space group Im-3m), trigonal Te (space group P3_121) and O₂ molecules.", "Magnetism: no moments survive from a start with parallel spins.", "Band gap (revPBE+D3): 2.93 eV, indirect, from Γ to the zone-boundary point k = (0, 0.5, 0.5). The least direct gap is 3.03 eV, at Γ. Here k is in the reciprocal axes of the conventional cell."]}, "run_times": {"this_calculation": ["The learned potential PET-MAD, first guess at the structure, which DFT may not use (40 atoms): 56 s on 4 vCPUs (AMD EPYC).", "revPBE+D3 single point (40 atoms, 20 k-points, spin-polarised): 44 s on 4 vCPUs (Intel Xeon).", "revPBE+D3 single point (40 atoms, 80 k-points): 10 s on 16 vCPUs (AMD EPYC).", "revPBE+D3 relaxation (40 atoms, 20 k-points, 10 steps): 12 s on 16 vCPUs (AMD EPYC).", "revPBE+D3 single point with band energies, 3 runs (40 atoms, 20 k-points): from 11 s (bands at 28 k-points) to 17 s (bands at 80 k-points) on 16 vCPUs, summing to 43 s.", "s-dftd3, D3 dispersion energies at several volumes (40 atoms): 1 s on 4 vCPUs (Intel Xeon).", "Together these used 24 vCPU-minutes."]}}